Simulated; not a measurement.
{"formula": "C20H16Cl2O4", "space_group": "P-1", "property": "relaxed structure and formation energy", "method": {"name": "r²SCAN+rVV10", "program": "dft", "known_error": "On molecular and organic crystals with hydrogen in our tests, none with a Hubbard U, it put 14 formation energies 0.1 eV per atom below their measured enthalpies, and made volumes 5% too small, on average. Its competing phases and elements may have used any of our builds. Put on one zero, their energies agreed within 0.13 meV per atom in nine of ten, but about one magnetic run in fifty ended in another state."}, "notes": ["The hull is built from a list of measured and predicted phases of these elements, in the same method. Most of those were relaxed by a learned potential and then loosely by DFT, which in a few left the potential's cell as it was.", "The formation energy leaves out zero-point energy, which matters with so much hydrogen.", "The cohesive energy is relative to free atoms, and not to free molecules.", "An organic compound can lie far above the hull and still keep, since its bonds change only over high barriers.", "The groups are judged by their atoms' distances, and leave out bonds to metals.", "A label such as C1 counts that element's sites, in the structure's order.", "The formation energy is relative to graphite, H₂ molecules, O₂ molecules and Cl₂ molecules.", "Our list of phases has no other structure of this formula, so none was compared.", "In a crystal of molecules, the gap in r²SCAN+rVV10 was typically 35 to 45% narrower than by G₀W₀ in our tests."], "values": {"formation_energy_eV_per_atom": -0.191, "energy_above_hull_meV_per_atom": 241, "cohesive_energy_eV_per_atom": 5.09, "band_gap_eV": 2.37, "gap_is_direct": false, "least_direct_gap_eV": 2.38, "density_g_per_cm3": 1.56, "volume_Å3_per_atom": 9.94, "magnetic_order": "none", "covalent_groups_of_non_metals_per_formula_unit": {"C20H16Cl2O4": 1}, "dimensions_of_bonding": 0, "is_polar": false, "nearest_neighbours_Å": {"C–H": 1.08, "C–O": 1.22, "C–C": 1.35, "C–Cl": 1.75}, "neighbours": {"C1, C2, C4, C6, C7 and C9": "1 H at 1.08 Å and 2 C at 1.35 to 1.47 Å (C–C–C 118 to 126°)", "C3": "2 O at 1.22 and 1.35 Å and 1 C at 1.47 Å", "C5": "2 C at 1.38 and 1.39 Å (122° apart) and 1 Cl at 1.75 Å", "C8": "2 H at 1.09 Å (106° apart), 1 O at 1.44 Å and 1 C at 1.50 Å (O–C–C 109°)", "C10": "3 C (2 at 1.39 and 1 at 1.50 Å)", "H1, H2, H3, H4, H5, H6, H7 and H8": "1 C at 1.08 to 1.09 Å", "O1": "1 C at 1.22 Å", "O2": "2 C at 1.35 and 1.44 Å (116° apart)", "Cl": "1 C at 1.75 Å"}, "lowest_mixture_of_other_formulas": [{"formula": "C", "share_of_atoms": 0.441}, {"formula": "(H3O)Cl·2H2O", "space_group": "Cc", "share_of_atoms": 0.262, "formation_energy_eV_per_atom": -1.036, "structure_is_from": "the Materials Project"}, {"formula": "CH4", "space_group": "I-43m", "share_of_atoms": 0.179, "formation_energy_eV_per_atom": -0.258, "structure_is_from": "the Materials Project"}, {"formula": "(H3O)Cl", "space_group": "R3m", "share_of_atoms": 0.119, "formation_energy_eV_per_atom": -0.969, "structure_is_from": "the Materials Project"}], "energy_above_that_mixture_meV_per_atom": 241}, "measured": ["Measured at 296 K: a = 4.044 Å, b = 8.458 Å, c = 13.544 Å, α = 78.74°, β = 86.03° and γ = 78.71° (Journal of the American Chemical Society, 2002; COD 4114981). The relaxed volume is 6.3% smaller. In the measured cell, the relaxed fractional coordinates put every atom but H within 0.09 Å of its measured place, and every H within 0.27 Å. A measured place of H is often rough, above all where it was found with X-rays, which hardly see H and put it too near the atom that it is bonded to.", "Measured: volume 10.60 Å³/atom (296 K, diffraction)."], "structure": {"cell": {"a": 3.836, "b": 8.464, "c": 13.466, "alpha": 78.95, "beta": 86.91, "gamma": 76.59}, "sites": [["C", "2i", 0.0284, 0.0072, 0.4463], ["C", "2i", 0.1516, 0.1288, 0.385], ["C", "2i", 0.2528, 0.2692, 0.4156], ["C", "2i", 0.273, 0.1955, 0.9263], ["C", "2i", 0.3186, 0.1364, 0.8361], ["C", "2i", 0.3255, 0.3527, 0.9253], ["C", "2i", 0.416, 0.2285, 0.7469], ["C", "2i", 0.4262, 0.5186, 0.3511], ["C", "2i", 0.421, 0.4482, 0.8367], ["C", "2i", 0.4685, 0.3861, 0.7471], ["H", "2i", 0.0361, 0.0879, 0.5882], ["H", "2i", 0.1785, 0.1273, 0.3047], ["H", "2i", 0.1968, 0.1211, 0.995], ["H", "2i", 0.1976, 0.5924, 0.3863], ["H", "2i", 0.2918, 0.4006, 0.9952], ["H", "2i", 0.3573, 0.5161, 0.5938], ["H", "2i", 0.4503, 0.1793, 0.6775], ["H", "2i", 0.4639, 0.5701, 0.837], ["O", "2i", 0.2664, 0.2953, 0.501], ["O", "2i", 0.3319, 0.3723, 0.3328], ["Cl", "2i", 0.2561, 0.939, 0.835]], "relaxed_in": "r²SCAN+rVV10", "before_relaxation": {"source": "a measured one from the Crystallography Open Database", "space_group": "P-1", "cell": {"a": 4.044, "b": 8.458, "c": 13.544, "alpha": 78.74, "beta": 86.03, "gamma": 78.71}, "sites": [["C", "2i", 0.0253, 0.0097, 0.4466], ["C", "2i", 0.1421, 0.131, 0.3862], ["C", "2i", 0.241, 0.2687, 0.4163], ["C", "2i", 0.271, 0.2006, 0.9227], ["C", "2i", 0.3161, 0.1427, 0.8349], ["C", "2i", 0.329, 0.3547, 0.9216], ["C", "2i", 0.4177, 0.2344, 0.7472], ["C", "2i", 0.4213, 0.5159, 0.3521], ["C", "2i", 0.429, 0.4499, 0.8337], ["C", "2i", 0.4721, 0.3882, 0.7456], ["H", "2i", 0.08, 0.063, 0.59], ["H", "2i", 0.15, 0.133, 0.313], ["H", "2i", 0.2, 0.147, 0.983], ["H", "2i", 0.253, 0.577, 0.378], ["H", "2i", 0.29, 0.402, 0.977], ["H", "2i", 0.37, 0.521, 0.59], ["H", "2i", 0.44, 0.184, 0.693], ["H", "2i", 0.46, 0.551, 0.83], ["O", "2i", 0.2512, 0.2936, 0.4997], ["O", "2i", 0.3238, 0.372, 0.3346], ["Cl", "2i", 0.2484, 0.9491, 0.8349]]}}, "notes_on_the_results": {"notes": ["DFT reaches this structure both by itself and after a learned potential has taken the relaxation's first steps. No distortion of lower symmetry was looked for, except any that an order of spins or orbitals brings, so the crystal may be unstable against one.", "Its volume ends 6% smaller than in the measured structure from which it began. The calculation leaves out thermal and zero-point expansion.", "The strongest bonds, judged by their lengths, form separate C₂₀H₁₆O₄Cl₂ groups, and the shortest contact between those is H–H at 2.39 Å. Between atoms other than H it is C–O at 3.19 Å.", "No moments survive from a start with parallel spins.", "The band gap is indirect, from a point near k = (0.14, 0.22, −0.27) to the zone-boundary point k = (0, 0, 0.5). At their nearest, the two edges' k-points lie 0.27 Å⁻¹ apart. The least direct gap lies at Γ. Here k is in the reciprocal axes of the conventional cell."]}, "run_times": {"relaxation_and_ground_state": ["The learned potential PET-MAD, first guess at the structure, which DFT may not use (42 atoms): 26 s on 4 vCPUs (AMD EPYC).", "r²SCAN+rVV10 single point, 2 runs (42 atoms, spin-polarised): 10 s (24 k-points) and 14 s (30 k-points) on 16 vCPUs (AMD EPYC).", "r²SCAN+rVV10 relaxation, 5 runs (42 atoms): from 10 s (24 k-points, 2 steps) to 22 s (24 k-points, 14 steps) on 16 vCPUs (AMD EPYC), summing to 72 s.", "r²SCAN+rVV10 single point with band energies, 3 runs (42 atoms, 24 k-points): from 7 s (bands at 15 k-points) to 14 s (bands at 140 k-points) on 16 vCPUs (AMD EPYC), summing to 34 s.", "Together these used 36 vCPU-minutes."]}}